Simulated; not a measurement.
{"formula": "ScSbSe3", "space_group": "P2_1/m", "property": "Seebeck coefficient against doping and temperature", "of": {"carriers": "electrons"}, "method": {"name": "Boltzmann equation at a constant relaxation time, on r²SCAN's bands with spin–orbit coupling and without rVV10", "program": "The DFT code and BoltzTraP2 26.3.1", "known_error": "In our tests on 18 doped crystals with gaps under 1 eV in r²SCAN, it missed 76 measured coefficients by 24 μV/K in the median, and nine in ten by under 100. Our checks add no k-points between the lines that a note describes, so a value can occasionally be off by several times what they show, above all where many bands cross near an edge, as in a supercell."}, "notes": ["Each mass is that of one parabolic band with as many electrons and the same conductivity or Seebeck coefficient. Those are of the electrons alone, and count the undoped crystal's own among them.", "While one sign of carrier conducts, the coefficient depends on how the relaxation time changes with energy, and not on its length. The second set of values has scattering in proportion to the density of states, which in doped crystals missed measurements by more, nearly always falling short, and sometimes had the wrong sign.", "The highest power factor is sought among the dopings of 10¹⁷ to 10²¹ per cm³ that give the coefficient the carriers' own sign, and leave the Fermi level within 0.5 eV of the gap.", "Doping only moves the Fermi level in the static crystal's bands, which is crude at 10²¹ per cm³. Phonon drag and polarons are left out, and whether the crystal can be so doped or so heated isn't calculated.", "The remaining notes are on the crystal's structure and ground state.", "Without spin–orbit coupling, a narrow gap in r²SCAN+rVV10 of a compound of Sb, Te, Hg or Tl can be too wide as well as too narrow."], "caution": "Some of these results are doubtful; see the notes after them.", "values": {"net_doping_per_cm3": [1e+18, 1e+19, 1e+20, 1e+21], "seebeck_coefficient_microvolt_per_K": {"300 K": [-525, -327, -136, -28], "600 K": [-591, -398, -204, -61], "900 K": [-163, -431, -253, -96]}, "seebeck_coefficient_with_scattering_by_density_of_states_microvolt_per_K": {"300 K": [-507, -309, -118, 20], "600 K": [-557, -370, -174, 7], "900 K": [103, -368, -208, -19]}, "seebeck_coefficient_by_axis_microvolt_per_K": {"best conducting": {"300 K": [-531, -333, -142, -28], "600 K": [-601, -404, -210, -56], "900 K": [-396, -444, -254, -87]}, "second": {"300 K": [-510, -312, -119, -16], "600 K": [-567, -376, -182, -65], "900 K": [49, -403, -240, -118]}, "third": {"300 K": [-536, -341, -170, -110], "600 K": [-542, -483, -297, -146], "900 K": [438, -305, -358, -165]}}, "conductivity_over_relaxation_time_1e18_per_ohm_m_s": {"300 K": [0.035, 0.35, 3.3, 22], "600 K": [0.031, 0.31, 3.0, 21], "900 K": [0.064, 0.27, 2.5, 18]}, "conductivity_over_relaxation_time_by_axis_1e18_per_ohm_m_s": {"best conducting": {"300 K": [0.072, 0.72, 7.0, 54], "600 K": [0.068, 0.67, 6.6, 48], "900 K": [0.11, 0.6, 5.7, 41]}, "second": {"300 K": [0.032, 0.31, 2.8, 11], "600 K": [0.025, 0.24, 2.2, 11], "900 K": [0.062, 0.2, 1.8, 11]}, "third": {"300 K": [0.00071, 0.007, 0.07, 2.1], "600 K": [0.00099, 0.0092, 0.099, 2.2], "900 K": [0.021, 0.016, 0.13, 1.9]}}, "undoped_seebeck_coefficient_microvolt_per_K": {"600 K": 128, "900 K": 103}, "undoped_seebeck_coefficient_with_scattering_by_density_of_states_microvolt_per_K": {"600 K": 436, "900 K": 299}, "undoped_seebeck_coefficient_by_axis_microvolt_per_K": {"best conducting": {"600 K": -340, "900 K": -194}, "second": {"600 K": 382, "900 K": 294}, "third": {"600 K": 673, "900 K": 464}}, "undoped_conductivity_over_relaxation_time_1e18_per_ohm_m_s": {"600 K": 0.0033, "900 K": 0.064}, "undoped_conductivity_over_relaxation_time_by_axis_1e18_per_ohm_m_s": {"best conducting": {"600 K": 0.0042, "900 K": 0.086}, "second": {"600 K": 0.0039, "900 K": 0.073}, "third": {"600 K": 0.0018, "900 K": 0.032}}, "undoped_carriers_of_each_sign_per_cm3": {"600 K": 4.2e+16, "900 K": 9.3e+17}, "fermi_level_above_the_conduction_band_bottom_eV": {"300 K": [-0.1, -0.04, 0.04, 0.28], "600 K": [-0.25, -0.13, 0.0, 0.25], "900 K": [-0.39, -0.24, -0.05, 0.21]}, "conductivity_mass_in_electron_masses": {"300 K": [0.81, 0.82, 0.86, 1.3], "600 K": [0.91, 0.91, 0.95, 1.4], "900 K": [1.1, 1.1, 1.1, 1.6]}, "seebeck_mass_in_electron_masses": {"300 K": [1.3, 1.3, 1.1, 0.94], "600 K": [1.1, 1.1, 1.1, 1.0], "900 K": [1.1, 1.1, 1.1, 1.1]}, "highest_power_factor_over_relaxation_time_1e10_W_per_m_K2_s": {"300 K": 6.3, "600 K": 13, "900 K": 20}, "doping_at_that_power_factor_per_cm3": {"300 K": 7e+19, "600 K": 2e+20, "900 K": 3e+20}, "seebeck_coefficient_at_that_power_factor_microvolt_per_K": {"300 K": -166, "600 K": -164, "900 K": -164}, "gap_of_these_bands_eV": 0.77}, "structure": {"cell": {"a": 7.007, "b": 3.888, "c": 9.657, "beta": 89.94}, "sites": [["Sc", "2e", 0.0688, 0.25, 0.326], ["Sb", "2e", 0.4195, 0.25, 0.7017], ["Se", "2e", 0.0876, 0.25, 0.8323], ["Se", "2e", 0.397, 0.25, 0.1587], ["Se", "2e", 0.7772, 0.25, 0.5095]], "relaxed_in": "r²SCAN+rVV10", "starting_structure": "a calculated one from the Alexandria database"}, "ground_state": {"method": "r²SCAN+rVV10", "program": "dft", "energy_above_hull_meV_per_atom": 27, "magnetic_order": "none"}, "notes_on_the_results": {"notes": ["The undoped crystal's own electrons and holes change the coefficient by 10 μV/K or more up to 10¹⁹ per cm³ at 900 K, and the second set's often at heavier doping and lower temperature too. Those values hang on the gap, and on giving electrons and holes the same relaxation time. r²SCAN usually makes a gap too narrow. HSE06 gives these bands a gap of 1.08 eV.", "The bands have a gap of 0.77 eV, against a gap of 0.81 eV without spin–orbit coupling.", "Within 0.3 eV of their bottom, the conduction bands have minima at the zone-boundary point k = (0, 0, 0.5) (one valley). Here k is in the reciprocal axes of the conventional cell. Valleys with a barrier of under 15 meV between them count as one. Where two bands cross, the interpolation can make the crossing look like a valley.", "The sums count the calculated bands' states within 1.2 eV of the band edges, with BoltzTraP2's limit on the Fermi function's argument (fd._FD_XMAX) set to 60. For the second set, our script finds the mean squared velocity at each energy in bins of 0.005 meV, on up to eight randomly shifted k-meshes.", "BoltzTraP2 interpolated the bands from 777 k-points that symmetry leaves distinct, and misses further points near the edges by about 1 meV. The crystal's lattice planes lie up to 9.7 Å apart, so each k-point near a band edge was put on a line of 12 across the zone, at right angles to those planes. As a check, the sums were repeated with lines of half as many, and with a Fourier series that is smoother from one line to the next, each time with other random shifts. That changes the given tables of Seebeck coefficients and conductivities by 1% or less, with a coefficient's size taken as at least 86 μV/K and at most 500.", "The undoped values hang on the gap, and the coefficient above all on the assumption that electrons and holes have the same relaxation time. At 600 K they hold only for a perfect crystal, since a real one's defects can outnumber so few carriers. At 300 K so few carriers cross the gap that they aren't given.", "The values without an axis are for grains of all orientations side by side. In so low a symmetry the axes are the conductivity's principal ones, which are found anew at each doping and temperature. It can conduct under 5% as well along the third as it does at best, so the coefficient there is of little use, and a few carriers of the other sign can set it."]}, "run_times": {"this_property": ["r²SCAN single point, 2 runs (10 atoms): 7 s (36 k-points) and 13 s (144 k-points) on 4 vCPUs (AMD EPYC).", "r²SCAN single point with band energies (10 atoms, 96 k-points, bands at 139 k-points): 12 s on 16 vCPUs (AMD EPYC).", "r²SCAN single point with band energies (10 atoms, 96 k-points, bands at 40 k-points): 18 s on 4 vCPUs (AMD EPYC).", "r²SCAN+SOC single point with band energies, 5 runs (10 atoms, 72 k-points): from 35 s (bands at 46 k-points) to 2.8 min (bands at 222 k-points) on 16 vCPUs, summing to 7.7 min.", "BoltzTraP2, band interpolation and Boltzmann transport, 3 runs (10 atoms, 10 bands): from 13 s (777 irreducible k-points) to 15 s (603 irreducible k-points) on 4 vCPUs (AMD EPYC), summing to 42 s.", "BoltzTraP2, band interpolation and search for valleys (10 atoms, 10 bands, 339 irreducible k-points): 4 s on 4 vCPUs (AMD EPYC).", "Together these used 2.2 vCPU-hours."]}}